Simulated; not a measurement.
{"formula": "Ba3Sc2WO9", "space_group": "P-3m1", "property": "Seebeck coefficient against doping and temperature", "of": {"carriers": "electrons"}, "method": {"name": "Boltzmann equation at a constant relaxation time, on r²SCAN's bands with spin–orbit coupling", "program": "The DFT code and BoltzTraP2 26.3.1", "known_error": "In our only tests with gaps over 1 eV in r²SCAN, on three oxides and TiCoSb, whose gaps reach 2.2 eV, it fell short of all 14 measured coefficients, typically by a third."}, "notes": ["BoltzTraP2 interpolated the bands from 81 k-points that symmetry leaves distinct, and misses further points near the edges by about 1 meV.", "Each mass is that of one parabolic band with as many electrons and the same conductivity or Seebeck coefficient.", "The values without an axis are for grains of all orientations side by side.", "While one sign of carrier conducts, the coefficient depends on how the relaxation time changes with energy, and not on its length. The second set of values has scattering in proportion to the density of states, which in doped crystals missed measurements by more, nearly always falling short, and sometimes had the wrong sign.", "The highest power factor is sought among the dopings of 10¹⁷ to 10²¹ per cm³ that give the coefficient the carriers' own sign, and leave the Fermi level within 0.5 eV of the gap.", "Doping only moves the Fermi level in the static crystal's bands, which is crude at 10²¹ per cm³. Phonon drag and polarons are left out, and whether the crystal can be so doped or so heated isn't calculated.", "The remaining notes are on the crystal's structure and ground state.", "The gap in r²SCAN is typically 20 to 30% too narrow, by our tests."], "values": {"net_doping_per_cm3": [1e+18, 1e+19, 1e+20, 1e+21], "seebeck_coefficient_microvolt_per_K": {"300 K": [-576, -385, -235, -113], "600 K": [-733, -535, -342, -158], "900 K": [-775, -576, -379, -183]}, "seebeck_coefficient_with_scattering_by_density_of_states_microvolt_per_K": {"300 K": [-437, -244, -83, -62], "600 K": [-593, -396, -211, -91], "900 K": [-680, -482, -289, -126]}, "seebeck_coefficient_by_axis_microvolt_per_K": {"a": {"300 K": [-576, -385, -236, -116], "600 K": [-737, -539, -346, -162], "900 K": [-780, -582, -384, -189]}, "c": {"300 K": [-577, -385, -233, -107], "600 K": [-723, -525, -331, -145], "900 K": [-760, -562, -364, -166]}}, "conductivity_over_relaxation_time_1e18_per_ohm_m_s": {"300 K": [0.023, 0.23, 2.1, 20], "600 K": [0.019, 0.19, 1.9, 17], "900 K": [0.016, 0.16, 1.6, 14]}, "conductivity_over_relaxation_time_by_axis_1e18_per_ohm_m_s": {"a": {"300 K": [0.024, 0.24, 2.3, 21], "600 K": [0.021, 0.2, 2.0, 19], "900 K": [0.017, 0.17, 1.7, 16]}, "c": {"300 K": [0.02, 0.2, 1.9, 17], "600 K": [0.016, 0.16, 1.6, 14], "900 K": [0.013, 0.12, 1.2, 11]}}, "fermi_level_above_the_conduction_band_bottom_eV": {"300 K": [-0.09, -0.03, 0.04, 0.14], "600 K": [-0.27, -0.15, -0.03, 0.11], "900 K": [-0.49, -0.31, -0.13, 0.07]}, "conductivity_mass_in_electron_masses": {"300 K": [1.2, 1.2, 1.3, 1.4], "600 K": [1.5, 1.5, 1.5, 1.6], "900 K": [1.8, 1.8, 1.8, 2.0]}, "seebeck_mass_in_electron_masses": {"300 K": [1.9, 2.0, 2.8, 4.2], "600 K": [3.2, 3.2, 3.3, 3.3], "900 K": [2.9, 2.9, 2.9, 2.8]}, "highest_power_factor_over_relaxation_time_1e10_W_per_m_K2_s": {"300 K": 27, "600 K": 43, "900 K": 48}, "doping_at_that_power_factor_per_cm3": {"300 K": 7e+20, "600 K": 8e+20, "900 K": 9e+20}, "seebeck_coefficient_at_that_power_factor_microvolt_per_K": {"300 K": -134, "600 K": -173, "900 K": -189}, "gap_of_these_bands_eV": 2.83}, "structure": {"cell": {"a": 5.823, "c": 7.149}, "sites": [["Ba", "1a", 0, 0, 0], ["Ba", "2d", "1/3", "2/3", 0.3243], ["Sc", "2d", "1/3", "2/3", 0.8431], ["W", "1b", 0, 0, 0.5], ["O", "3e", 0.5, 0, 0], ["O", "6i", 0.157, 0.843, 0.6546]], "relaxed_in": "r²SCAN", "starting_structure": "a calculated one, made by putting other elements into a structure from the Materials Project or the Crystallography Open Database and relaxing it with the learned potential PET-OMat"}, "ground_state": {"method": "r²SCAN", "program": "dft", "energy_above_hull_meV_per_atom": 0, "magnetic_order": "none"}, "notes_on_the_results": {"notes": ["The bands have a gap of 2.83 eV, against a gap of 2.90 eV without spin–orbit coupling.", "Within 0.3 eV of their bottom, the conduction bands have minima at Γ (one valley) and at Γ (one valley, 0.10 eV higher)."]}, "run_times": {"this_property": ["r²SCAN+SOC single point with band energies, 2 runs (15 atoms, 4×4×4 k-mesh): 13 s (bands at 31 k-points) and 30 s (bands at 82 k-points) on 16 vCPUs (AMD EPYC).", "BoltzTraP2, band interpolation and Boltzmann transport (15 atoms, 12 bands, 81 irreducible k-points): 6 s on 4 vCPUs (AMD EPYC).", "BoltzTraP2, band interpolation and search for valleys (15 atoms, 12 bands, 81 irreducible k-points): 3 s on 4 vCPUs (AMD EPYC).", "Together these used 12 vCPU-minutes."]}}